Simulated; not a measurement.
{"material": "amorphous SiO₂/largely crystalline HfO₂ with an oxide layer of 50% Ce and 50% Zr", "family": "dipole layers between amorphous silica and largely crystalline hafnia", "design": {"dopant": "Ce", "codopant": "Zr", "share": 50}, "added_cations_1e14_per_cm2": {"Ce": 3.63, "Zr": 3.63}, "method": "Learned potentials made this structure. NEP89 quenched the two films, and PET-MAD relaxed them, and then, with every mass set to 25 u, melted the middle of the stack at 5000 K, held it at 3200 K for 4.5 ps, cooled it to 1400 K in 9 ps and then to 100 K, and relaxed it. r²SCAN at 500 eV (PAW, Γ point, dipole correction) then relaxed it for up to 12 steps, towards 0.12 eV/Å. Atoms tagged 0 stayed where the potentials put them, and those tagged 2 moved as one body. The undoped stacks' and crystalline oxides' values were calculated beforehand in the DFT code, with the same PAW files. A threshold shift is the vacuum step of a blank, which is the same stack with a layer of HfO₂, less this stack's.", "check_against_measurements": "This method missed its check: for six elements, differences between mean shifts were 0.32 V off, where 0.25 was allowed and predicting no change gives 0.44. That supports a large change's direction, and not its size. The other quantities are unchecked. No measured shift was compared for Ce. No measured shift was compared for Zr.", "limits": "There is no silicon channel, gate metal or fixed charge, and the layer was put at the interface by hand. The potentials have no explicit long-range electrostatics. PET-MAD's energies favour large dipoles more than r²SCAN's do, so it probably exaggerates differences between layers. The slab's free faces can set its gap. The melt's height is fixed by an assumed volume for each oxide, which the added thickness mostly repeats.", "note": "This is one small glass. Its step scatters from glass to glass by 0.6 to 1.2 V, depending on the layer, so only the mean of many is a prediction. A state's shares are as the DFT code divides it among the atoms, and another division would give other shares.", "zero_of_the_shifts": "The blank only adds HfO₂ to HfO₂, which should shift nothing, yet its vacuum step lies 0.26 ± 0.05 V from that of the stack with no layer, for an unknown cause. So the zero of these shifts is unsure by about that much, and those from the blank were mostly more negative than the measured ones.", "threshold_shift_of_all_cells_V": {"mean": -0.404, "standard_error": 0.06, "cells": 124, "mean_from_the_stack_with_no_layer": -0.144}, "r2SCAN": {"vacuum_step_hafnia_less_silica_eV": 0.04, "slab_gap_eV": 0.893, "highest_filled_state_shares": {"O": 0.95, "Si": 0.0, "Hf": 0.05, "Ce": 0.01, "Zr": 0.0}, "lowest_empty_state_shares": {"O": 0.04, "Si": 0.0, "Hf": 0.0, "Ce": 0.96, "Zr": 0.0}, "threshold_shift_V": -0.494, "largest_force_left_eV_per_angstrom": 0.132, "dopants": {"Ce": {"effective_coordination_number": 4.9, "oxygen_bond_angstrom": 2.239, "share_of_its_oxygens_on_Si": 0.35, "share_of_its_oxygens_on_Hf": 0.55}, "Zr": {"effective_coordination_number": 5.73, "oxygen_bond_angstrom": 2.115, "share_of_its_oxygens_on_Si": 0.48, "share_of_its_oxygens_on_Hf": 0.52}}, "Si_O_Si_bridges": 38, "oxygens_on_one_Si": 20, "O_O_bonds": 0}, "structure_from_the_learned_potentials": {"cell_angstrom": [10.5, 10.5, 30.0], "elements": "O O Si Si Si O O O Si O O Si O O Si O Si O Si Si O O O O O Si O Si O O O O Si O Si Si O O Si O O O O Si O O O O O O Si O O Si O O O O O O Si O Si O Si Si O O O Si Si O O O O O O O Hf O O Hf O Hf O Hf Hf O Hf O Hf Hf O O Hf O O O Hf O O O O O O Hf O O Hf O O Hf O O Hf O Hf O Hf O Hf Hf Hf O Hf O Hf O O O Hf O O O O O O O O O Hf O O Hf O O O Ce O Ce O O O O Zr O O O Zr O O Ce O Ce Zr O Zr O", "tags": "111000111001100110111010000111100000001000100111101011110011111010111000221111211121221112211211222122211221112111112111122122111212121122111112111111111111111111111111", "positions_angstrom": [[6.302, 0.826, 11.08], [9.427, 0.757, 10.92], [10.117, 6.354, 10.348], [5.177, 0.056, 7.119], [10.236, 8.836, 7.505], [8.065, 0.122, 8.818], [2.409, 3.608, 12.704], [1.5, 10.096, 10.712], [1.679, 9.923, 12.327], [1.141, 4.42, 7.898], [4.697, 5.555, 5.938], [3.261, 3.904, 14.05], [9.983, 5.246, 20.835], [2.021, 5.082, 5.534], [1.091, 3.98, 6.332], [10.338, 7.256, 11.667], [0.241, 10.136, 14.83], [6.965, 6.523, 7.082], [9.03, 10.008, 9.976], [4.751, 4.2, 9.624], [1.027, 6.402, 9.518], [5.476, 10.496, 8.682], [5.87, 8.82, 12.427], [4.266, 1.364, 6.72], [8.49, 2.088, 7.089], [3.159, 6.142, 6.064], [2.283, 10.496, 5.748], [5.242, 1.031, 9.908], [4.834, 4.172, 13.574], [1.707, 2.217, 10.555], [8.107, 3.748, 12.351], [9.384, 10.019, 6.709], [2.674, 8.983, 6.262], [4.204, 9.258, 6.839], [2.622, 1.268, 6.732], [8.585, 3.684, 6.745], [8.774, 4.814, 7.926], [2.877, 6.382, 7.651], [2.25, 0.826, 9.916], [6.706, 0.15, 6.512], [2.934, 7.616, 5.38], [1.292, 8.655, 7.093], [7.701, 10.288, 13.44], [8.154, 0.487, 7.24], [1.854, 2.555, 6.154], [8.178, 9.045, 11.005], [2.907, 9.012, 12.784], [10.457, 2.79, 12.493], [3.187, 4.644, 9.561], [9.471, 7.399, 7.312], [5.17, 5.418, 12.51], [7.084, 4.106, 6.154], [8.157, 7.826, 13.405], [1.497, 2.406, 12.15], [4.992, 2.595, 9.565], [8.066, 3.878, 17.881], [10.009, 3.853, 5.899], [5.543, 4.683, 8.302], [4.232, 9.251, 14.965], [8.706, 6.684, 9.543], [7.477, 8.952, 12.462], [5.774, 1.825, 13.359], [5.426, 9.579, 16.054], [2.164, 1.002, 8.292], [9.65, 4.228, 12.311], [2.068, 5.464, 8.714], [3.458, 2.612, 14.994], [3.774, 0.574, 10.516], [1.57, 10.042, 15.695], [8.352, 6.4, 7.944], [6.032, 5.204, 6.828], [10.206, 9.215, 9.085], [9.407, 3.294, 22.975], [1.901, 10.154, 22.357], [6.524, 9.319, 20.182], [6.5, 6.055, 13.088], [10.184, 5.898, 17.815], [2.796, 5.117, 14.996], [3.344, 8.554, 22.805], [9.044, 6.557, 15.508], [5.961, 3.596, 19.597], [0.05, 7.56, 16.769], [9.986, 8.638, 24.62], [5.856, 3.548, 21.728], [1.932, 1.559, 24.281], [3.113, 1.518, 22.619], [6.931, 6.748, 14.898], [5.1, 5.636, 21.718], [1.212, 1.427, 19.131], [4.161, 3.336, 22.771], [8.718, 1.375, 22.771], [2.731, 9.847, 17.343], [9.167, 8.474, 20.691], [6.842, 4.71, 23.516], [5.968, 0.17, 21.774], [4.843, 1.647, 21.135], [9.798, 6.988, 22.734], [7.244, 7.701, 24.546], [5.969, 6.574, 23.595], [2.031, 9.987, 19.211], [9.912, 10.129, 22.48], [1.537, 3.51, 22.482], [2.013, 8.606, 24.435], [10.241, 0.059, 19.682], [7.802, 2.31, 15.21], [0.658, 6.88, 24.195], [1.755, 6.77, 22.496], [3.141, 8.171, 20.832], [5.961, 7.344, 20.582], [2.578, 5.199, 20.633], [1.924, 4.985, 24.504], [8.072, 0.266, 15.685], [7.851, 1.036, 20.578], [6.86, 4.838, 15.669], [8.357, 9.871, 19.3], [8.18, 0.518, 17.64], [8.752, 5.198, 22.736], [1.639, 3.444, 18.726], [0.985, 3.954, 20.565], [10.008, 5.172, 13.556], [9.35, 6.712, 19.543], [3.055, 5.13, 22.796], [0.544, 3.342, 24.176], [2.032, 7.869, 17.468], [8.414, 8.497, 23.141], [9.928, 1.377, 24.463], [0.77, 9.166, 20.735], [7.832, 4.027, 21.153], [4.684, 9.548, 17.473], [7.411, 10.291, 23.139], [2.758, 6.738, 19.272], [9.948, 5.168, 24.516], [0.678, 3.612, 16.185], [5.428, 8.346, 22.358], [7.452, 6.871, 22.068], [2.017, 1.838, 20.834], [3.974, 6.721, 23.857], [4.34, 10.478, 23.043], [9.263, 8.365, 18.101], [1.212, 7.332, 14.878], [8.048, 2.874, 19.592], [6.813, 2.045, 22.726], [10.031, 2.636, 19.799], [0.72, 10.227, 24.069], [9.87, 0.972, 14.832], [6.845, 8.792, 15.827], [1.982, 0.99, 12.842], [4.764, 0.038, 13.022], [0.378, 9.509, 13.259], [5.679, 5.012, 18.005], [10.026, 4.809, 10.867], [2.457, 1.398, 17.488], [4.995, 6.82, 15.462], [5.927, 0.61, 15.675], [2.641, 3.531, 16.924], [9.653, 9.09, 15.485], [5.326, 4.833, 11.002], [3.882, 6.384, 12.74], [3.32, 7.222, 14.453], [0.843, 7.422, 19.779], [4.767, 6.893, 19.062], [8.037, 1.661, 12.358], [7.342, 6.464, 19.341], [9.278, 4.25, 16.131], [5.865, 2.879, 15.171], [3.334, 5.211, 17.877], [10.1, 7.215, 13.648], [4.903, 3.315, 16.919]]}, "structure_after_r2SCAN": {"cell_angstrom": [10.5, 10.5, 30.0], "elements": "O O Si Si Si O O O Si O O Si O O Si O Si O Si Si O O O O O Si O Si O O O O Si O Si Si O O Si O O O O Si O O O O O O Si O O Si O O O O O O Si O Si O Si Si O O O Si Si O O O O O O O Hf O O Hf O Hf O Hf Hf O Hf O Hf Hf O O Hf O O O Hf O O O O O O Hf O O Hf O O Hf O O Hf O Hf O Hf O Hf Hf Hf O Hf O Hf O O O Hf O O O O O O O O O Hf O O Hf O O O Ce O Ce O O O O Zr O O O Zr O O Ce O Ce Zr O Zr O", "tags": "111000111001100110111010000111100000001000100111101011110011111010111000221111211121221112211211222122211221112111112111122122111212121122111112111111111111111111111111", "positions_angstrom": [[6.305, 0.647, 11.047], [9.445, 0.652, 10.947], [10.116, 6.316, 10.302], [5.177, 0.056, 7.119], [10.236, 8.836, 7.505], [8.065, 0.122, 8.818], [2.268, 3.548, 12.706], [1.52, 10.073, 10.627], [1.702, 9.933, 12.235], [1.141, 4.42, 7.898], [4.697, 5.555, 5.938], [3.297, 3.604, 13.948], [10.138, 4.923, 20.602], [2.021, 5.082, 5.534], [1.091, 3.98, 6.332], [10.349, 7.178, 11.631], [0.352, 9.868, 14.76], [6.965, 6.523, 7.082], [9.019, 9.96, 9.96], [4.755, 4.229, 9.64], [1.035, 6.413, 9.499], [5.476, 10.496, 8.682], [5.909, 8.608, 12.326], [4.266, 1.364, 6.72], [8.49, 2.088, 7.089], [3.159, 6.142, 6.064], [2.283, 10.496, 5.748], [5.246, 1.031, 9.921], [4.804, 4.0, 13.414], [1.596, 2.208, 10.523], [7.961, 3.642, 12.047], [9.384, 10.019, 6.709], [2.674, 8.983, 6.262], [4.204, 9.258, 6.839], [2.622, 1.268, 6.732], [8.585, 3.684, 6.745], [8.774, 4.814, 7.926], [2.877, 6.382, 7.651], [2.234, 0.852, 9.902], [6.706, 0.15, 6.512], [2.934, 7.616, 5.38], [1.292, 8.655, 7.093], [7.715, 10.097, 13.34], [8.154, 0.487, 7.24], [1.854, 2.555, 6.154], [8.19, 8.929, 10.923], [3.076, 9.234, 12.605], [10.293, 2.748, 12.427], [3.168, 4.579, 9.516], [9.471, 7.399, 7.312], [5.081, 5.42, 12.569], [7.084, 4.106, 6.154], [8.188, 7.636, 13.32], [1.335, 2.372, 12.111], [5.125, 2.637, 9.669], [8.235, 3.491, 17.634], [10.009, 3.853, 5.899], [5.543, 4.683, 8.302], [4.256, 8.866, 15.139], [8.696, 6.674, 9.534], [7.511, 8.756, 12.376], [5.827, 1.698, 13.206], [5.564, 9.336, 16.032], [2.164, 1.002, 8.292], [9.482, 4.159, 12.127], [2.068, 5.464, 8.714], [3.578, 2.243, 14.749], [3.754, 0.676, 10.502], [1.631, 9.689, 15.666], [8.352, 6.4, 7.944], [6.032, 5.204, 6.828], [10.206, 9.215, 9.085], [9.543, 2.93, 22.753], [2.037, 9.791, 22.134], [6.715, 8.949, 20.001], [6.473, 5.922, 13.129], [10.324, 5.535, 17.588], [2.931, 4.688, 15.102], [3.48, 8.191, 22.583], [9.089, 6.329, 15.468], [6.116, 3.256, 19.368], [0.219, 7.269, 16.707], [10.122, 8.275, 24.398], [5.997, 3.191, 21.508], [2.068, 1.196, 24.059], [3.249, 1.154, 22.396], [7.074, 6.501, 14.903], [5.24, 5.285, 21.493], [1.338, 1.062, 18.909], [4.297, 2.973, 22.549], [8.854, 1.012, 22.548], [2.998, 9.56, 17.16], [9.356, 8.081, 20.464], [6.978, 4.347, 23.294], [6.107, -0.17, 21.566], [4.988, 1.293, 20.893], [9.934, 6.625, 22.512], [7.38, 7.338, 24.324], [6.105, 6.211, 23.372], [2.166, 9.616, 18.942], [10.048, 9.766, 22.258], [1.672, 3.147, 22.26], [2.149, 8.242, 24.213], [10.403, -0.321, 19.466], [7.883, 2.01, 14.91], [0.794, 6.517, 23.973], [1.891, 6.406, 22.274], [3.116, 7.859, 20.615], [6.148, 6.997, 20.384], [2.676, 4.842, 20.412], [2.06, 4.622, 24.282], [8.168, -0.004, 15.52], [8.016, 0.68, 20.383], [6.994, 4.506, 15.506], [8.51, 9.532, 19.112], [8.263, 0.249, 17.481], [8.888, 4.834, 22.514], [1.739, 3.087, 18.517], [1.097, 3.575, 20.367], [9.789, 5.058, 13.413], [9.46, 6.343, 19.332], [3.191, 4.767, 22.574], [0.68, 2.979, 23.954], [2.45, 7.463, 17.092], [8.55, 8.134, 22.919], [10.064, 1.014, 24.241], [0.959, 8.773, 20.499], [7.989, 3.659, 20.916], [4.967, 9.434, 17.509], [7.547, 9.928, 22.917], [2.906, 6.365, 19.078], [10.084, 4.805, 24.294], [0.81, 3.245, 15.956], [5.564, 7.982, 22.136], [7.603, 6.504, 21.84], [2.144, 1.471, 20.599], [4.11, 6.358, 23.634], [4.476, 10.115, 22.821], [9.3, 8.031, 17.888], [1.237, 6.918, 14.847], [8.17, 2.498, 19.351], [6.938, 1.676, 22.504], [10.157, 2.268, 19.59], [0.856, 9.864, 23.847], [9.989, 0.704, 14.815], [6.958, 8.55, 15.72], [1.743, 0.973, 12.818], [4.868, -0.19, 13.033], [0.532, 9.277, 13.191], [5.8, 4.721, 17.806], [10.01, 4.748, 10.74], [2.662, 1.072, 17.295], [5.232, 6.404, 15.833], [5.986, 0.326, 15.443], [2.77, 3.15, 16.781], [9.756, 8.772, 15.303], [5.185, 5.013, 10.994], [3.876, 6.362, 13.124], [3.389, 6.751, 15.064], [0.967, 7.148, 19.26], [4.892, 6.583, 18.912], [7.993, 1.55, 12.314], [7.472, 6.083, 19.088], [9.43, 3.969, 15.927], [5.96, 2.673, 15.004], [3.469, 4.856, 17.737], [10.136, 7.07, 13.601], [4.998, 2.988, 16.738]]}, "run_times": ["melt and quench of 2 cells with the learned potential PET-MAD, 64 runs (168 atoms): 3,961 to 6,236 s each on 4 vCPUs (AMD EPYC, Intel Xeon).", "r²SCAN relaxation, 126 runs (168 atoms): 419 to 7,261 s each on 16 vCPUs (AMD EPYC, Intel Xeon).", "HSE06 single point, 4 runs (168 atoms): 572 to 2,660 s each on 16 vCPUs (AMD EPYC, Intel Xeon).", "r²SCAN relaxation, with no result as it passed its time limit: 21,604 s on 16 vCPUs (AMD EPYC)."]}